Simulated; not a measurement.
{"formula": "C6H6N2O4", "space_group": "Pc", "property": "effective masses", "method": {"name": "r²SCAN+rVV10 without spin–orbit coupling or phonons, as the bare bands' conductivity masses, averaged over each edge's carriers at 300 K", "program": "The DFT code and BoltzTraP2 26.3.1"}, "notes": ["A carrier's mass is the harmonic mean over directions.", "The distance to the next band is the least at one k-point, among the states within 0.1 eV of the edge.", "Coordinates of k are in the reciprocal axes of the conventional cell.", "The remaining notes are on the crystal's structure and ground state.", "In a crystal of molecules, the gap in r²SCAN+rVV10 was typically 35 to 45% narrower than by G₀W₀ in our tests."], "caution": "Some of these results are doubtful; see the notes after them.", "values": {"electron_mass_mₑ": 13, "electron_masses_by_direction_mₑ": {"at 2° from a": 8.7, "at 2° from the normal to the ab plane": 15, "along b": 23}, "electron_density_of_states_mass_mₑ": 13, "effective_density_of_conduction_states_at_300_K_per_cm3": 1.2e+21, "conduction_bottom_at": "near k = (0.35, 0, −0.24)", "distance_to_the_next_conduction_band_eV": 0.0, "hole_mass_mₑ": 10, "hole_masses_by_direction_mₑ": {"at 23° from [101]": 7.9, "along b": 8.1, "at 27° from a": 22}, "hole_density_of_states_mass_mₑ": 10, "effective_density_of_valence_states_at_300_K_per_cm3": 8.4e+20, "valence_top_at": "near k = (0.17, 0.5, −0.29)", "distance_to_the_next_valence_band_eV": 0.0}, "structure": {"cell": {"a": 5.037, "b": 4.461, "c": 14.719, "beta": 106.22}, "sites": [["C", "2a", 0, 0.0104, 0], ["C", "2a", 0.1153, 0.0529, 0.8521], ["C", "2a", 0.2639, 0.1248, 0.0685], ["C", "2a", 0.6927, 0.4801, 0.7884], ["C", "2a", 0.742, 0.3508, 0.8747], ["C", "2a", 0.8556, 0.3917, 0.7279], ["H", "2a", 0.0219, 0.2316, 0.496], ["H", "2a", 0.1778, 0.1196, 0.7215], ["H", "2a", 0.5565, 0.4166, 0.0892], ["H", "2a", 0.5331, 0.3529, 0.2654], ["H", "2a", 0.6218, 0.4076, 0.9229], ["H", "2a", 0.8271, 0.0567, 0.0289], ["O", "2a", 0.3028, 0.1273, 0.381], ["O", "2a", 0.361, 0.0032, 0.1451], ["O", "2a", 0.3744, 0.3565, 0.039], ["O", "2a", 0.8322, 0.4864, 0.646], ["N", "2a", 0.0577, 0.1838, 0.7646], ["N", "2a", 0.9434, 0.1412, 0.9063]], "relaxed_in": "r²SCAN+rVV10", "starting_structure": "a measured one from the Crystallography Open Database"}, "ground_state": {"method": "r²SCAN+rVV10", "program": "dft", "energy_above_hull_meV_per_atom": 148, "magnetic_order": "none"}, "notes_on_the_results": {"notes": ["HSE06 puts the valence top at zone-boundary point k = (0, 0.5, 0), so the holes' masses may differ from these.", "The remaining notes are on the crystal's structure and ground state.", "Its volume ends 6% smaller than in the measured structure from which it began. The calculation leaves out thermal and zero-point expansion."], "on_the_method": {"known_error": "We have no test on crystals of molecules or on bands as narrow as its electrons' and holes', whose masses depend strongly on the functional, and whose real carriers often hop as small polarons."}}, "run_times": {"this_property": ["r²SCAN+rVV10 single point with band energies, 6 runs (36 atoms, 32 k-points): from 7 s (bands at 26 k-points) to 40 s (bands at 320 k-points) on 16 vCPUs (AMD EPYC), summing to 1.9 min.", "BoltzTraP2, band interpolation and Boltzmann transport (36 atoms, 4 bands, 333 irreducible k-points): 3 s on 4 vCPUs (AMD EPYC).", "Together these used 30 vCPU-minutes."]}}